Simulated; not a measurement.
{"formula": "CaCoZn2Ga", "space_group": "P4/mmm", "property": "magnetic ground state among collinear orders", "method": {"name": "r²SCAN", "program": "dft", "known_error": "On metals of V to Ni other than oxides and halides in our tests, it told rightly whether a magnet has a net moment or is an antiferromagnet in 82 of 96, made strong magnets' net moments 14% too large on average, and gave moments to 13 of 22 that have no magnetic order. Its competing phases and elements may have used any of our builds. Put on one zero, their energies agreed within 0.13 meV per atom in nine of ten, but about one magnetic run in fifty ended in another state."}, "notes": ["The moments are spins alone, and a site's is that within a sphere whose radius is about 0.4 of its atom's shortest bond.", "r²SCAN puts the magnetic metals Cr, Fe and Co too low in energy beside many of their compounds, so one that has been made can seem unstable, most of all where that element is among its competing phases.", "Plain r²SCAN's moments in the antiferromagnetic metals that we tested were about right where the measured ones are large, but 1 to 2 μB too high where those are about 2 μB or less. Plain r²SCAN also gives moments, small or large, to many metals that have no magnetic order."], "caution": "Some of these results are doubtful; see the notes after them.", "values": {"magnetic_order": "antiferromagnetic", "kind_of_order_is_decided_in_this_method": true, "net_moment_μB_per_formula_unit": 0.0, "site_moments_μB": {"Co": [0.85, -0.85]}, "list_of_orders": [{"order": "the ground state's order (spins opposed in all of the Co–Co pairs at 4.47 Å and all at 4.58 Å)", "energy_meV_per_magnetic_atom": -15.4}, {"order": "spins opposed in none of the Co–Co pairs at 4.47 Å and all at 4.58 Å", "energy_meV_per_magnetic_atom": -14.4}, {"order": "parallel spins (0.4 μB on Co)", "energy_meV_per_magnetic_atom": 0}, {"order": "spins opposed in all of the Co–Co pairs at 4.47 Å and half at 4.58 Å (0.5 μB on Co)", "energy_meV_per_magnetic_atom": 0.9}]}, "structure": {"cell": {"a": 4.581, "c": 4.468}, "sites": [["Ca", "1a", 0, 0, 0], ["Co", "1d", 0.5, 0.5, 0.5], ["Zn", "2e", 0, 0.5, 0.5], ["Ga", "1c", 0.5, 0.5, 0]], "relaxed_in": "r²SCAN", "starting_structure": "a calculated one from the Alexandria database"}, "ground_state": {"method": "r²SCAN", "program": "dft", "energy_above_hull_meV_per_atom": 149}, "notes_on_the_results": {"notes": ["By their coarse meshes of k-points, the list's energies can be several meV off.", "Spins are opposed in all of the Co–Co pairs at 4.47 Å and in all at 4.58 Å. The spins form alternating (111) layers, 2.6 Å apart.", "This is the lowest state found from seven collinear starts. The list's distances and energies, per Co, are from rougher runs with fewer k-points, on the structure relaxed from parallel spins. With the full k-points, and relaxed only where that promised a gain, this state lies 15.2 meV per Co below parallel spins. Relaxing this order promised next to no gain, so its structure is the one to which the parallel start relaxed. The list leaves out further states, from +7.2 up."]}}